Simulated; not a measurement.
{"formula": "La2Sc3Pt4", "space_group": "P2_1/c", "property": "Bader charges", "method": {"name": "r²SCAN, with Bader's analysis of the density", "program": "our DFT code", "known_error": "In our tests on over 100 crystals, our DFT code's and VASP's mean charges of an element differed by 0.01 e in the median, and by about 0.3 e at most, in perchlorates, where our DFT code's match a calculation with all the electrons."}, "notes": ["A Bader charge is not an oxidation state: in a salt it's usually smaller, and in an alloy it also counts how the atoms share the space.", "Our own script averages the atoms' charges, and gives any maximum of the density on a bond between two like atoms of a non-metal or metalloid to those atoms.", "Electrons between the atoms, as in an electride, count as an atom's unless the density has a maximum there.", "The values leave out spin–orbit coupling."], "structure": {"cell": {"a": 7.275, "b": 7.329, "c": 7.906, "beta": 110.31}, "sites": [["La", "4e", 0.3075, 0.1723, 0.419], ["Sc", "2a", 0, 0, 0], ["Sc", "4e", 0.2467, 0.6541, 0.2501], ["Pt", "4e", 0.0093, 0.6438, 0.8792], ["Pt", "4e", 0.4016, 0.5524, 0.6284]], "relaxed_in": "r²SCAN", "starting_structure": "a calculated one from the Alexandria database"}, "values": {"mean_charges_e": {"La": 1.47, "Sc": 1.59, "Pt": -1.93}, "mean_basin_volumes_Å3": {"La": 21.8, "Sc": 11.3, "Pt": 30.1}}, "ground_state": {"method": "r²SCAN", "program": "our DFT code", "energy_above_hull_meV_per_atom": 0, "magnetic_order": "none"}, "run_times": {"this_property": ["Our DFT code, r²SCAN single point with Bader charges (18 atoms, 240 k-points): 35 s on 16 vCPUs (AMD EPYC)."]}}